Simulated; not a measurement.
{"formula": "Eu2HoTaO6", "space_group": "P2_1/c", "property": "vacancy", "of": {"defect": "Eu vacancy", "charge": 0}, "method": {"name": "r²SCAN supercell, relaxed in a fixed cell", "program": "our DFT code", "known_error": "In 25 pure metals the vacancy's energy was 0.3 eV from the measured one on average and up to 1.1 eV off, and five vacancies other than O's in compounds with a gap were 0.2 to 1.1 eV too low; no alloy or metallic compound was checked, and of magnetic compounds only two oxides, whose O vacancies were 0.3 and 0.9 eV too high."}, "notes": ["It is in an antiferromagnetic supercell of 80 atoms that repeats every 11.5 Å.", "The 4f electrons of Ho are held in the core, so a vacancy's electrons or holes can't change their number here. If they do in the real crystal, the vacancy takes less energy.", "Without a U, a semilocal functional misjudges the 4f shell of Eu. So a vacancy that changes the number of 4f electrons may be 1 eV or more off, and in an oxide one that adds to them is probably too cheap.", "In the compound the chemical potential of Eu is at most its element's, and wherever it is lower, the vacancy costs less by as much.", "Only the neutral defect was calculated, though in a crystal with a gap a charged one may cost less.", "The remaining notes are on the crystal's structure and ground state.", "Ho is calculated as trivalent, with its 4f electrons held in the core, so their moment and levels are left out. Its PAW file is pslibrary's, regenerated with an added f projector that was set by agreement with VASP.", "r²SCAN can make the volume of a compound of divalent Eu 5% too small.", "r²SCAN puts europium's filled 4f states too high, so the real gap may be much wider than r²SCAN's.", "r²SCAN can choose the wrong magnetic order, or give one to a crystal that really has none."], "caution": "Some of these results are doubtful; see the notes after them.", "values": {"formation_energy_with_its_atom_put_in_its_element_eV": 2.14, "the_same_with_no_atom_moved_eV": 3.92, "element_as": "distorted bcc Eu (space group Cmme, antiferromagnetic in r²SCAN)", "change_of_net_moment_without_the_4f_moments_of_Ho_muB": 6.9}, "structure": {"cell": {"a": 5.75, "b": 5.871, "c": 9.983, "beta": 124.93}, "sites": [["Eu", "4e", 0.2621, 0.0456, 0.7497], ["Ho", "2a", 0, 0, 0], ["Ta", "2d", 0.5, 0, 0.5], ["O", "4e", 0.1738, 0.0275, 0.2649], ["O", "4e", 0.2694, 0.6962, 0.0464], ["O", "4e", 0.3582, 0.2233, 0.0509]], "relaxed_in": "r²SCAN", "starting_structure": "a calculated one from the Materials Project"}, "ground_state": {"method": "r²SCAN", "program": "our DFT code", "energy_above_hull_meV_per_atom": 0, "magnetic_order_without_the_4f_moments_of_Ho": "antiferromagnetic"}, "notes_on_the_results": {"notes": ["Relaxing moves the nearest atoms: 8 O by 0.18 Å outwards on average.", "The crystal's gap in r²SCAN is 0.58 eV, and the vacancy leaves 2.0 holes in the valence band or near it.", "Many real oxides, nitrides and halides trap a hole on one or two anions beside a cation's vacancy, and a functional without exact exchange tends to spread it. So such a vacancy's empty levels may lie much deeper in the gap, and nothing here shows that it is a shallow acceptor.", "A learned potential (PET-OMat) gave DFT its first guess, and found no other low minimum by pushing the atoms around this vacancy. Four further starting structures for DFT had a new bond between two of the vacancy's anions. Those gave no clearly lower form.", "The remaining notes are on the crystal's structure and ground state.", "Learned potentials relaxed some other structures of this formula and put them higher, and DFT didn't calculate them, so one may still be lower.", "Going by its formulas, the lowest mixture of competing phases holds more trivalent Eu than the crystal does. r²SCAN binds that ion too weakly, and so puts the crystal too low against that mixture.", "A further run in VASP shows that spin–orbit coupling may open, close or invert a gap in the ground state."]}, "run_times": {"this_property": ["The learned potential PET-OMat, relaxations of a supercell with a vacancy (79 atoms, 1 defect position): 63 s on 16 vCPUs (AMD EPYC).", "Our DFT code, r²SCAN relaxation in a fixed cell, 6 runs (2×2×2 k-mesh, spin-polarised): from 2.2 min (80 atoms, 5 steps) to 6.2 min (79 atoms, 10 steps) on 16 vCPUs (Intel Xeon), summing to 25 min.", "Our DFT code, r²SCAN single point, 8 runs (spin-polarised): from 45 s (20 atoms, 192 k-points) to 6.2 min (79 atoms, 48 k-points) on 16 vCPUs (Intel Xeon), summing to 24 min.", "Our DFT code, r²SCAN single point (20 atoms, 32 k-points, spin-polarised): 50 s on 4 vCPUs (Intel Xeon).", "Together these used 13 vCPU-hours.", "Its runs, timed or not, include those on the perfect crystal, but not any shared ones behind its element's energy."]}}